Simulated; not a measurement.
{"formula": "HgAl2Se4", "space_group": "Fd-3m", "property": "effective masses", "method": {"name": "r²SCAN without spin–orbit coupling or phonons, as the bare bands' conductivity masses, averaged over each edge's carriers at 300 K", "program": "The DFT code and BoltzTraP2 26.3.1", "known_error": "In our tests against HSE06 with spin–orbit coupling, r²SCAN's mean masses were 8% off for the electrons of 12 semiconductors and 13% off for the holes of nine, which were mostly too light."}, "notes": ["The distance to the next band is the least at one k-point, among the states within 0.1 eV of the edge.", "Spin–orbit coupling on its heavy atoms can change the masses markedly.", "Coordinates of k are in the reciprocal axes of the conventional cell.", "The remaining notes are on the crystal's structure and ground state.", "A real form can lie above another if it is made at high pressure or temperature. DFT can also misrank two forms, as r²SCAN puts rutile above anatase, and hcp Co above bcc.", "With spin–orbit coupling a gap in r²SCAN is usually too narrow, so it needn't be nearer the real one than the gap without."], "caution": "Some of these results are doubtful; see the notes after them.", "values": {"electron_mass_mₑ": 0.077, "electron_density_of_states_mass_mₑ": 0.072, "effective_density_of_conduction_states_at_300_K_per_cm3": 4.8e+17, "conduction_bottom_at": "Γ", "distance_to_the_next_conduction_band_eV": 0.37, "hole_mass_mₑ": 0.57, "hole_density_of_states_mass_mₑ": 4.8, "effective_density_of_valence_states_at_300_K_per_cm3": 2.6e+20, "valence_top_at": "near k = (0.29, 0.29, 0)", "distance_to_the_next_valence_band_eV": 0.0}, "structure": {"origin_choice": 2, "cell": {"a": 10.89}, "sites": [["Hg", "8a", 0.125, 0.125, 0.125], ["Al", "16d", 0.5, 0.5, 0.5], ["Se", "32e", 0.2642, 0.2642, 0.2642]], "relaxed_in": "r²SCAN", "starting_structure": "a calculated one from the Materials Project"}, "ground_state": {"method": "r²SCAN", "program": "dft", "energy_above_hull_meV_per_atom": 55, "magnetic_order": "none"}, "notes_on_the_results": {"notes": ["With spin–orbit coupling the valence top is at Γ, so the holes' masses may differ from these.", "The remaining notes are on the crystal's structure and ground state.", "The crystal lies 55 meV per atom above another structure of this formula, a measured one (COD 1537368) in space group I-4.", "Without spin–orbit coupling, a narrow gap in r²SCAN of a compound of Sb, Te, Hg or Tl can be too wide as well as too narrow."]}, "run_times": {"this_property": ["r²SCAN single point with band energies, 2 runs (14 atoms, 4×4×4 k-mesh): 10 s (bands at 1 k-point) and 12 s (bands at 16 k-points) on 4 vCPUs (AMD EPYC).", "r²SCAN single point with band energies, 5 runs (14 atoms, 4×4×4 k-mesh): from 10 s (bands at 84 k-points) to 21 s (bands at 320 k-points) on 16 vCPUs (AMD EPYC), summing to 84 s.", "BoltzTraP2, band interpolation and Boltzmann transport (14 atoms, 6 bands, 568 irreducible k-points): 12 s on 4 vCPUs (AMD EPYC).", "Together these used 25 vCPU-minutes."]}}